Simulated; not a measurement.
{"formula": "As2Se3", "space_group": "P2_1/c", "property": "a dopant's or impurity's charge states, levels and formation energy", "of": {"defect": "V on As's site", "site": ["As", "4e", 0.3747, 0.1973, 0.7645]}, "series": ["Guests on As's site in As2Se3 (P2_1/c)", "V on As's site in different crystals"], "results": {"r²SCAN+rVV10": {"method": {"name": "r²SCAN+rVV10 supercell at one k-point, searched from several starting structures in PBEsol, corrected for its size, and set against HSE06's band edges, with the energies of the states that are stable or nearly so from a larger supercell of 120 atoms at four k-points", "program": "VASP 6.6.1 for the supercells and the alignment of the band edges, and our DFT code for the host's permittivities, gap in HSE06 and competing phases, with our own scripts for the search, the relaxations and the size correction", "known_error": "As it's run here, against 45 measured levels of 3d metals on a site (19 in Si or Ge), this method was 0.21 eV off on average, or 17% of the gap (101% at worst), and mostly too high, where guessing mid-gap is 24% off. Any that it didn't find in the gap (8) count as at its edge. That missed our pass mark, since it often mistook the change from one guest to another. As it's run here, 30 levels of 3d metals were 0.19 eV from measured ones on average, or 22% of their mean depth, and mostly too high. Any that it didn't find in the gap (1) count as at its edge. The tests of the method as it's run here weren't blind: the calculation, and our rules for which values count, were refined after results on those cases had been seen, though nothing was fitted to them. With earlier builds and no larger supercell, a blind test passed our mark on 28 levels of Ti to Cu, nearly all in tetrahedral semiconductors, whose depths were 0.18 eV from measured ones on average (21% of the mean depth), though both in gaps of over 3.5 eV were 0.8 eV too high. Formation energies were checked only for 8 interstitial 3d metals in Si, and were 0.43 eV (16%) from measured ones on average, and mostly too low.", "formation_energies": "They are VASP's, all lowered by 0.03 eV, which is our DFT code's difference from it on single points at a charge of 0, each with its own elements. That is because VASP's PAW files here are lighter."}, "values": {"host_band_gap_in_HSE06_eV": 2.0, "stable_charges": [1, 0, -1], "transition_levels": [{"charges": "+1/0", "above_valence_band_eV": 0.56, "below_conduction_band_eV": 1.44}, {"charges": "0/-1", "above_valence_band_eV": 1.35, "below_conduction_band_eV": 0.65}], "formation_energy_with_fermi_level_at_valence_band_top_eV": {"+2": 0.94, "+1": 0.82, "0": 1.38, "-1": 2.73, "-2": 4.83}, "formation_energy_with_fermi_level_in_mid_gap_eV": 1.38, "growth_for_these_energies": {"favours_the_defect": "most", "chemical_potentials_from_elements_at_0_K_eV": {"V": -2.22, "As": 0.0}, "in_equilibrium_with": ["elemental As", "solid V₅Se₈ from the Materials Project"]}, "unpaired_electrons": {"+1": 1, "0": 2, "-1": 3}, "capture_of_a_carrier": {"check_of_the_relaxation_energy": {"method": "r²SCAN+rVV10 in VASP, on its own structures, corrected for each cell's size", "in_the_first_supercell_at_one_k_point_eV": 0.23, "in_120_atoms_with_four_k_points_eV": 0.2}, "charge_before": -1, "captures": "hole", "zero_phonon_line_eV": 1.35, "relaxation_energy_eV": 0.23, "mean_phonon_energy_meV": 21, "huang_rhys_factor": 11.0, "classical_barrier_to_nonradiative_capture_eV": 1.37, "emission_peak_if_radiative_eV": 1.12, "emission_width_at_300_K_eV": 0.26}, "further_charges_may_be_stable": true}, "bader_charges": {"method": "Bader's partition of r²SCAN+rVV10's density in our DFT code, on VASP's structures and spins, in units of e. They are usually much smaller than formal charges.", "by_the_cell's_charge": {"+1": {"guest": 1.4, "atom_that_it_replaces": 0.55, "nearest_neighbours": [{"element": "Se", "count": 4, "mean_charge": -0.47, "in_the_perfect_crystal": -0.35}]}, "0": {"guest": 1.34, "atom_that_it_replaces": 0.55, "nearest_neighbours": [{"element": "Se", "count": 4, "mean_charge": -0.53, "in_the_perfect_crystal": -0.35}]}, "−1": {"guest": 1.21, "atom_that_it_replaces": 0.55, "nearest_neighbours": [{"element": "Se", "count": 5, "mean_charge": -0.54, "in_the_perfect_crystal": -0.35}]}}}, "second_code": {"method": "Our DFT code repeated the stable states in r²SCAN+rVV10 as single points on VASP's structures and spins, with its own PAW files and its own energies of the elements. It then searched each for a lower electronic state, with the spin free and the atoms held. The structures, the band edges, any change in a larger supercell and any hydrogen-like estimate are taken from the first calculation, so those aren't checked.", "levels_above_valence_band": {"(+1/0)": {"VASP_eV": 0.56, "dft_eV": 0.55, "difference_as_percent_of_the_gap": -0.3}, "(0/−1)": {"VASP_eV": 1.35, "dft_eV": 1.37, "difference_as_percent_of_the_gap": 0.8}}, "formation_energy_from_the_elements_in_mid_gap": {"VASP_eV": -0.81, "dft_eV": -0.84, "difference_as_percent": -4.3}, "search_by_charge": {"+1": "It found no state more than 0.05 eV lower.", "0": "It found no state more than 0.05 eV lower.", "−1": "It found no state more than 0.05 eV lower."}}}, "HSE06": {"method": {"name": "HSE06 supercell at one k-point, with the atoms relaxed from where r²SCAN+rVV10 left them after a search in PBEsol, and also from where the other hybrid did, and corrected for its size, with r²SCAN+rVV10's changes of energy in a larger supercell of 120 atoms at four k-points", "program": "Our DFT code, after the semilocal runs in VASP 6.6.1, with our own scripts for the search, the relaxations and the size correction", "known_error": "As it's run here, against 45 measured levels of 3d metals on a site (19 in Si or Ge), this method was 0.18 eV off on average, or 16% of the gap (101% at worst), where guessing mid-gap is 24% off. Any that it didn't find in the gap (7) count as at its edge. That missed our pass mark, since it often mistook the change from one guest to another. As it's run here, 30 levels of 3d metals were 0.18 eV from measured ones on average, or 21% of their mean depth. Any that it didn't find in the gap (5) count as at its edge. The tests of the method as it's run here weren't blind: the calculation, and our rules for which values count, were refined after results on those cases had been seen, though nothing was fitted to them."}, "values": {"host_band_gap_eV": 2.04, "stable_charges": [1, 0, -1], "transition_levels": [{"charges": "+1/0", "above_valence_band_eV": 0.25, "below_conduction_band_eV": 1.78}, {"charges": "0/-1", "above_valence_band_eV": 1.29, "below_conduction_band_eV": 0.75}], "further_charges_may_be_stable": true}}, "DD-RSH-CAM": {"method": {"name": "DD-RSH-CAM supercell at one k-point, with the atoms relaxed from where r²SCAN+rVV10 left them after a search in PBEsol, and also from where the other hybrid did, and corrected for its size, with r²SCAN+rVV10's changes of energy in a larger supercell of 120 atoms at four k-points", "program": "Our DFT code, after the semilocal runs in VASP 6.6.1, with our own scripts for the search, the relaxations and the size correction", "known_error": "As it's run here, against 42 measured levels of 3d metals on a site (19 in Si or Ge), this method was 0.23 eV off on average, or 19% of the gap (89% at worst), where guessing mid-gap is 24% off. Any that it didn't find in the gap (7) count as at its edge. That missed our pass mark, since it often mistook the change from one guest to another. It gave no value for 3 more. As it's run here, 27 levels of 3d metals were 0.44 eV from measured ones on average, or 51% of their mean depth. We count that as a miss. Any that it didn't find in the gap (7) count as at its edge. It gave no value for 3 more, which may be the harder ones. The tests of the method as it's run here weren't blind: the calculation, and our rules for which values count, were refined after results on those cases had been seen, though nothing was fitted to them."}, "values": {"host_band_gap_eV": 2.16, "stable_charges": [1, 0, -1], "transition_levels": [{"charges": "+1/0", "above_valence_band_eV": 0.18, "below_conduction_band_eV": 1.98}, {"charges": "0/-1", "above_valence_band_eV": 1.07, "below_conduction_band_eV": 1.09}], "further_charges_may_be_stable": true}}}, "formation_energy_from_the_elements_in_mid_gap": {"about": "The guest comes from its element at 0 K, and any atom that it replaces returns to its own, so no compound limits their chemical potentials. The Fermi level is in the middle of HSE06's gap, and each method has its own lowest charge there. The elements have r²SCAN's structures and magnetic orders in each method, but for weak moments and moves worth under 0.05 eV, and any change that r²SCAN found in a larger supercell is added in each. Unless it's noted otherwise, the r²SCAN and rev-vdW-DF2 values are VASP's, shifted by our DFT code's difference from it on single points in r²SCAN. The HSE06 value comes from the same code and supercells as its levels, with no dispersion forces. The rev-vdW-DF2 value comes from single points in VASP on r²SCAN's structures and spins, at each charge within 0.5 eV of the lowest in r²SCAN. HSE06's and rev-vdW-DF2's formation energies haven't been checked against measurements. HSE06's value rests on elemental V, and a hybrid is poorly suited to a metal with partly filled d bands.", "r²SCAN+rVV10": {"program": "VASP, shifted towards our DFT code", "charge": 0, "energy_eV": -0.84}, "HSE06": {"program": "our DFT code", "charge": 0, "energy_eV": -1.5, "by_charge_with_fermi_level_at_valence_band_top_eV": {"+1": -1.76, "0": -1.5, "−1": -0.21}}, "rev-vdW-DF2": {"program": "VASP, shifted towards our DFT code", "charge": 0, "energy_eV": -0.19}, "agreement": {"on_the_sign": "they agree", "spread_eV": 1.31, "spread_as_percent_of_the_mean_size": 155}}, "explaining_quantities": {"about": "These are for the first supercell, and the charges that came out stable, except those whose energy is only an estimate. Each functional relaxes from the last one's structure, and stops once it's predicted to gain under 8 meV more (16 in r²SCAN, after its first step), so distances may be a few hundredths of an Å off its own minimum, or still the last one's. One k-point can split bonds that should be equal, by as much as 6% for a soft centre in a narrow gap, and so a splitting of that size doesn't show a real distortion. A guest's move off its site may be false too. Orbitals are Kohn–Sham ones at the supercell's one k-point, which misses the band edges, and count from that functional's own valence-band top with no correction for the cell's charge, so they aren't transition levels. The nearest atoms needn't all be bonded.", "host_band_edges_on_r²SCAN+rVV10's_structure_with_the_mean_potentials_aligned": {"r²SCAN+rVV10": {"valence_band_top_eV": 0.0, "conduction_band_bottom_eV": 1.48}, "HSE06": {"valence_band_top_eV": -0.25, "conduction_band_bottom_eV": 1.75}}, "host_static_permittivity_in_r²SCAN_principal_values": [7.4, 12.0, 14.9], "r²SCAN+rVV10": {"moments_and_shares": "within VASP's atomic spheres", "nearest_atoms_of_the_replaced_atom_Å": {"Se": [2.41, 2.42, 2.44]}, "by_charge": {"+1": {"nearest_atoms_Å": {"Se": [2.32, 2.35, 2.37, 2.51]}, "guest_off_its_site_Å": 0.48, "largest_move_of_a_host_atom_Å": 0.7, "the_cell's_moment_μB": 1, "moment_on_the_guest_μB": 1.23, "highest_filled_orbital": {"eV": -0.12, "percent_on_the_guest": 42}, "lowest_empty_orbital": {"eV": 0.63, "percent_on_the_guest": 71}}, "0": {"nearest_atoms_Å": {"Se": [2.37, 2.44, 2.46, 2.63]}, "guest_off_its_site_Å": 0.15, "largest_move_of_a_host_atom_Å": 0.59, "the_cell's_moment_μB": 2, "moment_on_the_guest_μB": 1.95, "highest_filled_orbital": {"eV": 0.22, "percent_on_the_guest": 62}, "lowest_empty_orbital": {"eV": 1.13, "percent_on_the_guest": 70}}, "-1": {"nearest_atoms_Å": {"Se": [2.53, 2.54, 2.58, 2.67, 3.0]}, "guest_off_its_site_Å": 0.36, "largest_move_of_a_host_atom_Å": 0.51, "the_cell's_moment_μB": 3, "moment_on_the_guest_μB": 2.49, "highest_filled_orbital": {"eV": 0.97, "percent_on_the_guest": 73}, "lowest_empty_orbital": {"eV": 1.58, "percent_on_the_guest": 4}}}}, "HSE06": {"moments_and_shares": "Hirshfeld's and Voronoi's, in our DFT code", "nearest_atoms_of_the_replaced_atom_Å": {"Se": [2.4, 2.41, 2.43]}, "by_charge": {"+1": {"nearest_atoms_Å": {"Se": [2.32, 2.34, 2.35, 2.5]}, "guest_off_its_site_Å": 0.5, "largest_move_of_a_host_atom_Å": 0.69, "the_cell's_moment_μB": 1, "moment_on_the_guest_μB": 1.32, "highest_filled_orbital": {"eV": -0.22, "percent_on_the_guest": 1}, "lowest_empty_orbital": {"eV": 1.21, "percent_on_the_guest": 57}}, "0": {"nearest_atoms_Å": {"Se": [2.37, 2.44, 2.46, 2.61]}, "guest_off_its_site_Å": 0.17, "largest_move_of_a_host_atom_Å": 0.58, "the_cell's_moment_μB": 2, "moment_on_the_guest_μB": 2.04, "highest_filled_orbital": {"eV": -0.1, "percent_on_the_guest": 13}, "lowest_empty_orbital": {"eV": 1.85, "percent_on_the_guest": 51}}, "-1": {"nearest_atoms_Å": {"Se": [2.54, 2.57, 2.58, 2.67, 3.05]}, "guest_off_its_site_Å": 0.35, "largest_move_of_a_host_atom_Å": 0.48, "the_cell's_moment_μB": 3, "moment_on_the_guest_μB": 2.72, "highest_filled_orbital": {"eV": 0.62, "percent_on_the_guest": 44}, "lowest_empty_orbital": {"eV": 2.17, "percent_on_the_guest": 1}}}}, "DD-RSH-CAM": {"moments_and_shares": "Hirshfeld's and Voronoi's, in our DFT code", "nearest_atoms_of_the_replaced_atom_Å": {"Se": [2.4, 2.41, 2.43]}, "by_charge": {"+1": {"nearest_atoms_Å": {"Se": [2.42, 2.5, 2.54, 2.57, 2.8]}, "guest_off_its_site_Å": 0.71, "largest_move_of_a_host_atom_Å": 0.45, "the_cell's_moment_μB": 1, "moment_on_the_guest_μB": 2.02, "highest_filled_orbital": {"eV": -0.2, "percent_on_the_guest": 1}, "lowest_empty_orbital": {"eV": 0.71, "percent_on_the_guest": 4}}, "0": {"nearest_atoms_Å": {"Se": [2.4, 2.44, 2.48, 2.6]}, "guest_off_its_site_Å": 0.23, "largest_move_of_a_host_atom_Å": 0.59, "the_cell's_moment_μB": 2, "moment_on_the_guest_μB": 2.06, "highest_filled_orbital": {"eV": -0.18, "percent_on_the_guest": 3}, "lowest_empty_orbital": {"eV": 2.17, "percent_on_the_guest": 39}}, "-1": {"nearest_atoms_Å": {"Se": [2.56, 2.59, 2.6, 2.7, 3.07]}, "guest_off_its_site_Å": 0.35, "largest_move_of_a_host_atom_Å": 0.44, "the_cell's_moment_μB": 3, "moment_on_the_guest_μB": 2.79, "highest_filled_orbital": {"eV": 0.27, "percent_on_the_guest": 13}, "lowest_empty_orbital": {"eV": 2.29, "percent_on_the_guest": 1}}}}}, "structure": {"host": {"relaxed_in": "r²SCAN+rVV10", "relaxed_by": "our DFT code", "cell": {"a": 4.322, "b": 9.996, "c": 12.807, "beta": 109.2}, "sites": [["As", "4e", 0.108, 0.1757, 0.4892], ["As", "4e", 0.3747, 0.1973, 0.7645], ["Se", "4e", 0.1281, 0.6193, 0.5974], ["Se", "4e", 0.3178, 0.0911, 0.3468], ["Se", "4e", 0.4401, 0.702, 0.3782]], "starting_structure": "a measured one from the Crystallography Open Database"}, "defect_in_r²SCAN+rVV10": {"supercell_vectors_Å": [[0.0, 9.996, 0.0], [0.104, 0.0, 12.094], [12.967, 0.0, 0.006]], "the_16_nearest_atoms_from_the_guest_by_charge_Å": {"+1": [["Se", -0.41, 2.05, 1.02], ["Se", 1.6, -0.96, 1.44], ["Se", 1.45, 0.32, -1.85], ["Se", -1.92, -1.19, 1.1], ["As", -1.8, 0.76, 2.57], ["Se", -2.56, 0.63, -1.96], ["As", 0.09, -0.69, -3.63], ["As", 2.48, 1.0, 2.57], ["As", -3.92, -0.41, -0.25], ["Se", 2.06, -3.25, -1.51], ["Se", -0.37, -0.31, 4.19], ["Se", -2.26, -3.24, -1.58], ["Se", -0.06, 3.81, -2.15], ["Se", 4.02, 1.77, 0.86], ["Se", 0.1, -4.32, 1.2], ["As", 4.61, -0.35, -0.14]], "0": [["Se", 1.63, -0.84, 1.5], ["Se", -0.31, 2.19, 1.04], ["Se", 1.43, 0.89, -1.79], ["Se", -2.12, -0.79, 1.34], ["Se", -2.65, 0.94, -1.83], ["As", 0.16, -0.36, -3.41], ["As", -1.8, 1.26, 2.66], ["As", 2.31, 1.19, 2.64], ["Se", 1.87, -2.94, -1.37], ["As", -4.01, -0.08, -0.1], ["Se", -2.4, -2.93, -1.43], ["Se", -0.11, -4.05, 1.33], ["Se", -0.46, 0.0, 4.29], ["As", 4.47, -0.04, -0.06], ["Se", 3.86, 2.05, 0.97], ["Se", -0.25, 4.13, -2.07]], "-1": [["Se", -0.22, 2.21, 1.21], ["Se", 1.72, -0.86, 1.66], ["Se", 1.8, 0.85, -1.63], ["Se", -1.99, -0.81, 1.59], ["Se", -2.39, 0.92, -1.57], ["As", 0.48, -0.33, -3.19], ["As", -1.62, 1.25, 2.86], ["Se", 2.07, -2.99, -1.19], ["As", -3.83, -0.11, 0.12], ["As", 2.46, 1.1, 2.73], ["Se", -2.23, -2.98, -1.25], ["Se", 0.06, -4.04, 1.5], ["Se", -0.23, -0.05, 4.45], ["Se", -0.08, 4.1, -1.9], ["Se", -0.28, 1.7, -4.26], ["As", 4.65, -0.11, 0.11]]}}}, "notes": {"on all the methods": ["Charges from +2 to −3 were calculated, in a supercell of 60 atoms whose images lie 10.0 Å apart. There, at one mean-value k-point, away from Γ, VASP relaxed 130 defect structures with PBEsol, and then, with r²SCAN+rVV10, the best at each charge that the defect held. A relaxation stops, often at its first step in the second functional, once it is predicted to gain under 4 meV more in the first or 8 meV in the second (16 after its first step), and that gain is counted. One that runs out of steps may have up to 50 meV left. The size correction (after Kumagai and Oba) uses a static permittivity of 7.4 to 14.9 by axis. Of the structures in PBEsol, 44 began from random distortions on the reported site, at charges of +2, +1, 0, −1 and −2, and eleven of these came to no usable end. Where PBEsol left other forms near the best there, the lowest few were relaxed in r²SCAN+rVV10 too. Last, eight in PBEsol began from the best structure of a nearby charge. That stage, with its finds carried to nearby charges, lowered the first supercell's own state by 0.06 eV at 0. Since the first supercell's size can decide between close structures, two more of them, at charges of +1 and 0, were relaxed in r²SCAN+rVV10 in a larger one too. No clearly lower state came of that. Each of two sites of As had its own search through the charges. The numbers here are for the site As2, on which the defect costs least in r²SCAN+rVV10, to within 0.05 eV, at a charge of 0.", "The levels on the other site are only for information, and are from r²SCAN+rVV10's energies in the first supercell, counted from HSE06's valence-band top. On As1 it costs 0.15 eV more in mid-gap, and has (+1/0) at 0.48 eV; (0/−1) at 1.30 eV.", "The search was cut short on the side of more negative charges, so one that isn't counted may be stable near the conduction band.", "Only the nearest neighbours are listed, so longer bonds may be left out.", "An element's sites are numbered in the order in which the structure lists them.", "Every value leaves out spin–orbit coupling, which in r²SCAN+rVV10 hardly changes the host's gap.", "The host was relaxed with its symmetry kept. On a coarser k-mesh that both codes took, VASP's gap with the supercell's PAW files differs from our DFT code's in HSE06 by −0.006 eV (−0.3%), and in DD-RSH-CAM by +0.011 eV (+0.5%).", "DD-RSH-CAM's share of exact exchange comes from the electronic permittivity in r²SCAN, and wasn't made self-consistent. Fitted to the screening in the random-phase approximation on r²SCAN's bands, its inverse range is 1.20 Å⁻¹.", "The search can still miss a lower structure. In 91 settled defects of a random sample, twelve further random starting structures at each charge that they held lowered the least energy at some Fermi level by over 0.1 eV in 11, in r²SCAN's first supercell. The median of those falls was 0.4 eV (17% of the gap), and the largest 1.9 eV. Counting unstable charges too, 27 of 424 states fell by over 0.1 eV. This record's values include no such further random structures.", "At a charge of 0, the stage with random starts replaced the search's earlier state, for a gain of under 0.5 eV. That earlier state may not have gone on to any larger supercell or hybrid, where it could be the lower. ", "To scale any error here, 0.1 eV is 5% of this crystal's gap in HSE06. The tests and other runs of ours that the methods' notes cite mostly used earlier builds of the programs."], "on r²SCAN+rVV10": ["Aligned by the mean electrostatic potential, HSE06's valence-band top lies 0.25 eV below r²SCAN+rVV10's, and its conduction-band bottom 0.26 eV above r²SCAN+rVV10's, whose gap is 1.48 eV with the supercell's settings. Unless it is said below, a deep level stays put while those edges move, so its depth changes by that edge's shift.", "With r²SCAN+rVV10, VASP also relaxed the states that are stable or nearly so in a larger supercell, of 120 atoms whose images lie 15.7 Å apart, and corrected them likewise. That changed their energies by −0.15 eV at +2, −0.08 eV at +1, −0.04 eV at 0, −0.05 eV at −1 and −0.07 eV at −2. In that cell they and the perfect crystal were last relaxed with four k-points in place of one, which by itself changed their energies by up to 0.01 eV. The results include those changes, while the structures and the relaxation that follows a capture are the first cell's. Any other charge takes the change of the nearest one that was repeated. Counting from the valence-band top, the first cell alone gave (+1/0) at 0.52 eV; (0/−1) at 1.37 eV.", "At a charge of +1, with one unpaired electron and 77% of the atoms' spin on one V, it has 4 Se at 2.32 to 2.51 Å, where As had 3 Se at 2.41 to 2.44 Å, and lies 0.5 Å off the site. At a charge of 0, with two unpaired electrons and 84% of the atoms' spin on one V, it has 4 Se at 2.37 to 2.63 Å, where As had 3 Se at 2.41 to 2.44 Å. At a charge of −1, with three unpaired electrons and 89% of the atoms' spin on one V, it has 5 Se at 2.53 to 3.00 Å, where As had 3 Se at 2.41 to 2.44 Å, and lies 0.4 Å off the site.", "At a charge of −1 the defect can capture a hole from the valence-band top, which frees 1.35 eV. The atoms then move, by 4.9 amu^½ Å in mass-weighted distance, and give 0.23 eV to phonons, so the emission peaks at 1.12 eV. Of that relaxation, 0.03 eV is the correction for the cell's size, mostly for the ions' polarisation beyond it. The motion and its forces are only those within the cell. By the forces that set off that motion, the phonons' mean energy is 21 meV, and so the Huang–Rhys factor is 11. That makes the band 0.16 eV wide at half its height in the cold, and 0.26 eV at 300 K. The two states' parabolas cross 1.4 eV up, which is the classical barrier to capture without light. Any error in HSE06's gap passes into these energies. Stiff modes rule the phonons' mean energy, so the Huang–Rhys factor is a lower bound. This isn't the light of a transition within V's own d or f shells, which wasn't calculated. In our tests of an earlier version of this method in GaN, emission peaks were 0.15 to 0.9 eV too low, or 4 to 26% of its gap.", "Where V has a partly filled d or f shell, its levels are less sure, since r²SCAN misplaces such a shell.", "The chemical potentials rest on energies at 0 K in r²SCAN+rVV10, by our DFT code, of the elements, the host and any competing phases, each relaxed within its symmetry and searched for lower magnetic states in small cells. Those phases were picked from lists of known and predicted crystals by earlier calculations and learned potentials' estimates, so one may have been missed. Unmeasured cells that seem to be only the host with a little of the guest weren't counted.", "The potentials depend on a compound of which our lists have no measured structure. If it isn't really so stable, the defect would usually cost less."], "on HSE06": ["Our DFT code then relaxed the perfect cell and six of the defect's structures in HSE06, on the same lattice but without dispersion forces. The perfect cell's atoms moved by up to 0.03 Å, which gained 0.11 eV, and the defect's structures were given the same moves beforehand. The valence-band top and the gap of 2.04 eV are HSE06's by our DFT code for the crystal's own cell, whose atoms were relaxed likewise, but on a k-mesh and with its symmetry kept. That widened the gap by 0.04 eV.", "At each structure's end our DFT code searched for a lower electronic state, with the net spin free. The atoms were held in that search, so it can miss a state that is lower only once they have moved. For the states that count it found none more than 0.03 eV lower.", "At a charge of +1 the defect was also relaxed from the structure and spin that it has in DD-RSH-CAM, which gave no clearly lower state that it holds tightly.", "With r²SCAN+rVV10, VASP also relaxed the states that are stable or nearly so in a larger supercell, of 120 atoms whose images lie 15.7 Å apart, and corrected them likewise. That changed their energies by −0.15 eV at +2, −0.08 eV at +1, −0.04 eV at 0, −0.05 eV at −1 and −0.07 eV at −2. In that cell they and the perfect crystal were last relaxed with four k-points in place of one, which by itself changed their energies by up to 0.01 eV. HSE06 wasn't run in that cell, and its energies at those charges are given the same changes. Any other charge takes the change of the nearest one that was repeated.", "Counting from the valence-band top, the study from r²SCAN+rVV10's energies, in HSE06's gap of 2.00 eV on r²SCAN's structure, has (+1/0) at 0.56 eV; (0/−1) at 1.35 eV.", "At a charge of +1, with one unpaired electron and 76% of the atoms' spin on one V, it has 4 Se at 2.32 to 2.50 Å, where As had 3 Se at 2.40 to 2.43 Å, and lies 0.5 Å off the site. At a charge of 0, with two unpaired electrons and 88% of the atoms' spin on one V, it has 4 Se at 2.37 to 2.61 Å, where As had 3 Se at 2.40 to 2.43 Å. At a charge of −1, with three unpaired electrons and 91% of the atoms' spin on one V, it has 5 Se at 2.54 to 3.05 Å, where As had 3 Se at 2.40 to 2.43 Å, and lies 0.3 Å off the site.", "The defect's own relaxation in HSE06 gained 0.02 eV at +2, 0.02 eV at +1, 0.02 eV at 0, 0.04 eV at −1 and 0.04 eV at −2.", "The atoms then move, by 4.6 amu^½ Å in mass-weighted distance, and give 0.29 eV to phonons, so the emission peaks at 1.00 eV. Of that relaxation, 0.04 eV is the correction for the cell's size, mostly for the ions' polarisation beyond it. The motion and its forces are only those within the cell. By the forces that set off that motion, the phonons' mean energy is 22 meV, and so the Huang–Rhys factor is 13. That makes the band 0.19 eV wide at half its height in the cold, and 0.30 eV at 300 K. The two states' parabolas cross 0.88 eV up, which is the classical barrier to capture without light. Any error in HSE06's gap passes into these energies. Stiff modes rule the phonons' mean energy, so the Huang–Rhys factor is a lower bound. This isn't the light of a transition within V's own d or f shells, which wasn't calculated. This hybrid's light, as it's calculated here, wasn't checked against measurement.", "Where V has a partly filled d or f shell, its levels are less sure, since its starting structures and spins come from semilocal functionals, and a hybrid too can misplace such a shell."], "on DD-RSH-CAM": ["Our DFT code then relaxed the perfect cell and six of the defect's structures in DD-RSH-CAM, on the same lattice but without dispersion forces. The perfect cell's atoms moved by up to 0.03 Å, which gained 0.12 eV, and the defect's structures were given the same moves beforehand. The valence-band top and the gap of 2.16 eV are DD-RSH-CAM's by our DFT code for the crystal's own cell, whose atoms were relaxed likewise, but on a k-mesh and with its symmetry kept. That widened the gap by 0.04 eV. DD-RSH-CAM's share of exact exchange falls from 100% at short range to 11% at long range, which is the inverse of the crystal's electronic permittivity, and is half way between at 0.4 Å.", "At each structure's end our DFT code searched for a lower electronic state, with the net spin free. The atoms were held in that search, so it can miss a state that is lower only once they have moved. At a charge of +2 it found a state 0.34 eV lower, with a net moment of 0.0 μB, which isn't counted, since a carrier is in a band or a wide orbital there, which gains too much by exchange with itself in so small a cell.", "At a charge of +1 the defect was also relaxed from the structure and spin that it has in HSE06, which gave no clearly lower state that it holds tightly.", "With r²SCAN+rVV10, VASP also relaxed the states that are stable or nearly so in a larger supercell, of 120 atoms whose images lie 15.7 Å apart, and corrected them likewise. That changed their energies by −0.15 eV at +2, −0.08 eV at +1, −0.04 eV at 0, −0.05 eV at −1 and −0.07 eV at −2. In that cell they and the perfect crystal were last relaxed with four k-points in place of one, which by itself changed their energies by up to 0.01 eV. DD-RSH-CAM wasn't run in that cell, and its energies at those charges are given the same changes. Any other charge takes the change of the nearest one that was repeated.", "Counting from the valence-band top, the study from r²SCAN+rVV10's energies, in HSE06's gap of 2.0 eV, has (+1/0) at 0.56 eV; (0/−1) at 1.35 eV. That puts (+1/0) 1.44 eV and (0/−1) 0.64 eV below HSE06's conduction-band bottom.", "At a charge of +1, with one unpaired electron and 64% of the atoms' spin on one V, it has 5 Se at 2.42 to 2.80 Å, where As had 3 Se at 2.39 to 2.43 Å, and lies 0.7 Å off the site. At a charge of 0, with two unpaired electrons and 90% of the atoms' spin on one V, it has 4 Se at 2.40 to 2.60 Å, where As had 3 Se at 2.39 to 2.43 Å. At a charge of −1, with three unpaired electrons and 93% of the atoms' spin on one V, it has 5 Se at 2.56 to 3.07 Å, where As had 3 Se at 2.39 to 2.43 Å, and lies 0.4 Å off the site.", "The defect's own relaxation in DD-RSH-CAM gained 0.03 eV at +2, 0.33 eV at +1, 0.06 eV at 0, 0.08 eV at −1 and 0.06 eV at −2.", "The atoms then move, by 4.6 amu^½ Å in mass-weighted distance, and give 0.37 eV to phonons, so the emission peaks at 0.72 eV. Of that relaxation, 0.04 eV is the correction for the cell's size, mostly for the ions' polarisation beyond it. The motion and its forces are only those within the cell. By the forces that set off that motion, the phonons' mean energy is 25 meV, and so the Huang–Rhys factor is 15. That makes the band 0.23 eV wide at half its height in the cold, and 0.34 eV at 300 K. The two states' parabolas cross 0.35 eV up, which is the classical barrier to capture without light. Any error in DD-RSH-CAM's gap passes into these energies. Stiff modes rule the phonons' mean energy, so the Huang–Rhys factor is a lower bound. This isn't the light of a transition within V's own d or f shells, which wasn't calculated. This hybrid's light, as it's calculated here, wasn't checked against measurement.", "Where V has a partly filled d or f shell, its levels are less sure, since its starting structures and spins come from semilocal functionals, and a hybrid too can misplace such a shell.", "The search can miss holes that are trapped on separate anions, and the hybrid was given a further start for them only where its notes say so, on one choice of atoms. So a state with several holes may lie lower than any here, by some tenths of an eV or more, which would move or add levels on the valence band's side."]}, "run_times": ["HSE06 single point, with a search for lower states, in our DFT code, 2 runs (60 atoms): 1,252 to 1,745 s each on 8 vCPUs (Intel Xeon).", "HSE06 relaxation, with a search for lower states, in our DFT code, 7 runs (60 atoms): 925 to 4,503 s each on 8 vCPUs (AMD EPYC, Intel Xeon).", "HSE06 band edges of the host in our DFT code, 2 runs (20 atoms): 55 to 74 s each on 16 vCPUs (AMD EPYC, Intel Xeon).", "HSE06 relaxation of the host's own cell in our DFT code (20 atoms): 133 s on 8 vCPUs (Intel Xeon).", "DD-RSH-CAM single point, with a search for lower states, in our DFT code, 2 runs (60 atoms): 808 to 827 s each on 8 vCPUs (Intel Xeon).", "DD-RSH-CAM relaxation, with a search for lower states, in our DFT code, 7 runs (60 atoms): 1,225 to 14,261 s each on 8 vCPUs (AMD EPYC, Intel Xeon).", "DD-RSH-CAM band edges of the host in our DFT code, 2 runs (20 atoms): 66 to 94 s each on 16 vCPUs (AMD EPYC, Intel Xeon).", "DD-RSH-CAM relaxation of the host's own cell in our DFT code (20 atoms): 84 s on 8 vCPUs (AMD EPYC).", "HSE06 single point of a reference in our DFT code, 2 runs (1 to 2 atoms): 14 to 110 s each on 8 vCPUs (AMD EPYC, Intel Xeon).", "r²SCAN+rVV10 single point, with a search for lower states, in our DFT code, 4 runs (60 atoms): 83 to 222 s each on 8 vCPUs (AMD EPYC, Intel Xeon).", "r²SCAN+rVV10 single point of a reference in our DFT code, 2 runs (1 to 2 atoms): 3 to 7 s each on 8 vCPUs (AMD EPYC, Intel Xeon)."]}